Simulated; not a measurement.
{"formula": "CuAu2GeSe4", "space_group": "I-4", "property": "Mössbauer parameters", "of": {"nucleus": "197Au"}, "method": {"name": "r²SCAN", "program": "dft", "known_error": "Those of linear gold(I) were 11 to 38% too small, and those of square-planar gold(III) up to 1.9 mm/s off, most of all where the measured one is near zero."}, "notes": ["Spin–orbit coupling is left out, which can move the gradients at and beside Au. In our tests it moved some heavy elements' by next to nothing, and Bi's in Bi₂Se₃ by over half."], "caution": "Some of these results are doubtful; see the notes after them.", "values": {"sites": {"Au1": {"isomer_shift_mm_per_s": null, "quadrupole_splitting_mm_per_s": 0.08, "Vzz_1e21_V_per_m2": 0.79, "asymmetry": 0, "Vzz_axis": "along c"}, "Au2": {"isomer_shift_mm_per_s": null, "quadrupole_splitting_mm_per_s": 1.03, "Vzz_1e21_V_per_m2": 9.67, "asymmetry": 0, "Vzz_axis": "along c"}}}, "structure": {"cell": {"a": 5.829, "c": 11.142}, "sites": [["Cu", "2a", 0, 0, 0], ["Au", "2b", 0, 0, 0.5], ["Au", "2c", 0, 0.5, 0.25], ["Ge", "2d", 0, 0.5, 0.75], ["Se", "8g", 0.2239, 0.2486, 0.8768]], "relaxed_in": "r²SCAN", "starting_structure": "a calculated one from the Alexandria database"}, "ground_state": {"method": "r²SCAN", "program": "dft", "energy_above_hull_meV_per_atom": 103, "magnetic_order": "none"}, "notes_on_the_results": {"notes": ["The parameters are for atoms at rest. Velocities are for the γ ray of 77.3 keV. The splitting has the sign of eQVzz, for the ground level's tabulated quadrupole moment Q of +547 mb (Stone, IAEA, INDC(NDS)-0833, 2021). A site's number counts its element's sites in the structure's order.", "At Au1 the isomer shift comes out as −1.26 mm/s.", "At Au1, a coarser mesh of k-points changes the quadrupole splitting by 0.01 mm/s.", "At Au2 the isomer shift comes out as −1.30 mm/s.", "By Löwdin's projections in the DFT code, Au1's d orbitals hold 9.72 electrons, and dxy + dx²−y² − (dxz + dyz)/2 − dz² is −0.04, with z along the axis of Vzz; Au2's d orbitals hold 9.73 electrons, and dxy + dx²−y² − (dxz + dyz)/2 − dz² is −0.02, with z along the axis of Vzz. These counts move charge from anions to cations, so they compare only between sites with like neighbours, and to about 0.03 electron. A positive imbalance makes Vzz more positive, but uneven p orbitals, which aren't counted, often outweigh it.", "The isomer shift is against a source in Pt, from the density at the nucleus by a straight line that is fitted to the measured shifts of 12 sites. It misses those by nearly a fifth of their range, so the shift isn't given as a value."]}, "run_times": {"this_property": ["r²SCAN single point with electric field gradients (8 atoms, 2,000 k-points): 2.0 min on 4 vCPUs (Intel Xeon).", "r²SCAN single point with electric field gradients on a coarser k-mesh as a check (8 atoms, 972 k-points): 2.4 min on 4 vCPUs (Intel Xeon).", "r²SCAN single point (8 atoms, 432 k-points): 69 s on 4 vCPUs (Intel Xeon).", "Together these used 22 vCPU-minutes."]}}